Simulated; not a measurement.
{"formula": "Ba2AgNpSe5", "space_group": "Cmc2_1", "property": "magnetic ground state among collinear orders", "method": {"name": "r²SCAN+rVV10", "program": "dft", "known_error": "On compounds of Ce, Yb and the actinides in our tests, it told rightly whether a magnet has a net moment or is an antiferromagnet in 29 of 41, and gave moments to 30 of 43 that have no magnetic order."}, "notes": ["The moments are spins alone, and a site's is that within a sphere whose radius is about 0.4 of its atom's shortest bond.", "A label such as Se2 counts that element's sites, in the structure's order.", "The values with spin–orbit coupling rest on a further run, with no atom moved and the spins started along c. All the others leave it out. A small change in an actinide's spin doesn't show that the coupling matters little.", "A partly filled 5f shell has several states in r²SCAN, and a calculation can end in one that is up to 0.1 eV per atom above the lowest, with another gap and another ranking of the magnetic orders.", "The moments on neptunium are the spins alone, without the orbital moment, which opposes the spin and is usually as large or larger. The real moments on neptunium, and their order, may be quite different, or they may vanish.", "r²SCAN puts the filled 5f levels of neptunium too high and the empty ones too low, so the real gap may be much wider than r²SCAN's."], "caution": "Some of these results are doubtful; see the notes after them.", "values": {"magnetic_order": "antiferromagnetic", "kind_of_order_is_decided_in_this_method": true, "net_moment_μB_per_formula_unit": 0.0, "site_moments_μB": {"Ag": [0.08, -0.08], "Np": [2.82, -2.82], "Se2": [0.13, -0.13], "Se3": [0.09, -0.09], "Se4": [0.11, -0.11], "Se5": [0.22, -0.22]}, "with_spin_orbit": {"sizes_of_spin_moments_μB": {"Np": 2.58, "Se": {"from": 0.02, "to": 0.19}}}, "without_it_on_the_same_k_points": {"sizes_of_spin_moments_μB": {"Np": 2.82, "Se": {"from": 0.02, "to": 0.22}}}, "list_of_orders": [{"order": "the ground state's order (spins opposed in none of the Np–Np pairs at 4.31 Å, all at 7.15 Å and none at 9.47 Å)", "energy_meV_per_magnetic_atom": -14.5}, {"order": "spins opposed in none of the Np–Np pairs at 4.31 Å, none at 7.15 Å and all at 9.47 Å", "energy_meV_per_magnetic_atom": -10.4}, {"order": "spins opposed in none of the Np–Np pairs at 4.31 Å, half at 7.15 Å and none at 9.47 Å", "energy_meV_per_magnetic_atom": -7.4}, {"order": "spins opposed in none of the Np–Np pairs at 4.31 Å, half at 7.15 Å and all at 9.47 Å", "energy_meV_per_magnetic_atom": -7.2}, {"order": "parallel spins", "energy_meV_per_magnetic_atom": 0}, {"order": "spins opposed in all of the Np–Np pairs at 4.31 Å, half at 7.15 Å and half at 9.47 Å", "energy_meV_per_magnetic_atom": 11.6}]}, "structure": {"cell": {"a": 4.311, "b": 18.437, "c": 13.139}, "sites": [["Ag", "4a", 0, 0.0606, 0], ["Ba", "4a", 0, 0.3796, 0.1136], ["Ba", "4a", 0, 0.3856, 0.74], ["Np", "4a", 0, 0.2994, 0.4165], ["Se", "4a", 0, 0.003, 0.6731], ["Se", "4a", 0, 0.152, 0.4254], ["Se", "4a", 0, 0.1999, 0.0619], ["Se", "4a", 0, 0.2059, 0.7759], ["Se", "4a", 0, 0.4441, 0.3887]], "relaxed_in": "r²SCAN+rVV10", "starting_structure": "a calculated one from the Alexandria database"}, "ground_state": {"method": "r²SCAN+rVV10", "program": "dft", "energy_above_hull_meV_per_atom": 43}, "notes_on_the_results": {"notes": ["By their coarse meshes of k-points, the list's energies can be several meV off.", "Spins are parallel out to 4.31 Å, and opposed in all of the Np–Np pairs at 7.15 Å and in none at 8.62 Å. The spins form alternating (001) layers, 6.6 Å apart.", "This is the lowest state found from eight collinear starts. The list's distances and energies, per Np, are from rougher runs with fewer k-points, on the structure relaxed from parallel spins. With the two compared states relaxed and with the full k-points, this state lies 15.4 meV per Np below parallel spins. The list leaves out further states, from −4.4 up.", "The ground state's band edges weren't searched for again with spin–orbit coupling, so its gap with that may be too wide."]}}